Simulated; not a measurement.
{"formula": "HfZnGa", "space_group": "P6_3/mmc", "property": "optical response and colour of a metal", "method": {"name": "r²SCAN", "program": "dft", "known_error": "In our tests on 21 metals, its reflectance near 633 nm missed the measured one by 4 percentage points in the median, but by 19 to 28 in copper, TiN and AuAl₂, and in an earlier test by 38 in VN."}, "notes": ["The spectrum is that of independent particles, without local fields or spin–orbit coupling. The free electrons' damping isn't calculated, but taken as 0.1 eV. The transitions between bands are smeared by 0.1 eV, and their lifetimes, which would smooth peaks and dips, are left out.", "A reflectance is a flat surface's at normal incidence, and the colour is that of its mirror reflection in daylight. They and ε are means over polarisations. The film is free-standing and has that mean ε, and the sunlight is AM1.5G. The sphere is far smaller than the wavelength, and a value for a range is a mean over photon energy. The dip is the lowest clear local minimum from 390 to 750 nm, and its place is only rough.", "The lowest plasmon is taken as the first energy at which ε₁ rises through zero with an ε₂ under 2, or under 5 if that zero is sharp. The strongest peak of energy loss can lie far higher. Over 8 eV ε₁ often grazes zero, so the plasmon can be many eV wide, and another zero could have counted. Its energy hasn't been tested against measurement."], "structure": {"cell": {"a": 4.258, "c": 6.327}, "sites": [["Hf", "2a", 0, 0, 0], ["Zn", "2c", "1/3", "2/3", 0.25], ["Ga", "2d", "1/3", "2/3", 0.75]], "relaxed_in": "r²SCAN", "starting_structure": "a calculated one from the Alexandria database"}, "values": {"unscreened_plasma_energy_of_free_electrons_eV": 4.39, "least_unscreened_plasma_energy_over_polarisations_eV": 3.36, "polarisation_of_plasmon_and_onset": "along c", "lowest_plasmon_eV": 16.33, "interband_onset_eV": null, "reflectance_percent": {"450 nm": 45, "550 nm": 49, "633 nm": 51, "650 nm": 51}, "permittivity_at_633_nm": {"ε1": 4.7, "ε2": 20}, "dip_in_reflectance": {"wavelength_nm": 430, "reflectance_percent": 44}, "interband_ε2": {"0.5 eV": 13, "0.75 eV": 17, "1 eV": 22, "1.25 eV": 24, "1.5 eV": 24, "2 eV": 19, "3 eV": 15, "5 eV": 13}, "colour_CIELAB": {"L*": 75, "a*": 0, "b*": 4, "C*": 4}, "sunlight_absorbed_by_an_opaque_piece_percent": 48, "daylight_through_a_10_nm_film_percent": 25, "width_of_hyperbolic_range_eV": 0.0, "absorption_of_a_small_sphere_in_water_um2_per_um3": {"400 to 700 nm": 12, "700 to 1350 nm": 4.9}, "mean_interband_ε2_from_800_to_2500_nm": 20}, "ground_state": {"method": "r²SCAN", "program": "dft", "energy_above_hull_meV_per_atom": 17, "magnetic_order": "none"}, "notes_on_the_results": {"notes": ["The free electrons' plasma energy is 4.39 eV (3.4 across c and 5.9 along c). The plasmon is given for light polarised along c, where the crystal conducts best. That polarisation's ε₁ first rises through zero at 1.06 eV, but with an ε₂ of 20 that is too damped to count as a plasmon. The lowest zero that is sharp, or has little loss, is the plasmon at 16.33 eV.", "Up to 8 eV, the mean ε₂ of the transitions between bands has local peaks of 24 at 1.4 eV and 19 at 3.8 eV. For light polarised along c, the ε₂ of the transitions between bands is already over 1 at 0.3 eV, the lowest energy that is looked at, so no onset is given. A clear window, in which it stays under 1 just above the plasmon, is looked for only where the plasmon lies under 5 eV.", "At 633 nm, depending on the polarisation, it reflects 49% across c and 55% along c, a contrast of 7 points by the unrounded values.", "The absorption of a small sphere of it in water has no strong, clear peak between 0.5 and 5 eV, but rises to 40 μm² per μm³ by 5 eV. The sphere's plasmon needs ε₁ near −3.5 and a small ε₂.", "From 0.57 eV to 1.05 eV, ε₁ is negative for one polarisation and positive for another, and that is the widest of several such stretches. But to count as hyperbolic it has to be larger in size than ε₂ in both, and no such range is 0.05 eV wide. Within that stretch it comes nearest at 0.90 eV, where ε is 15 + 25i across c and −10 + 16i along c."]}, "run_times": {"this_property": ["r²SCAN single point with independent-particle optics (6 atoms, 700 k-points, 93 bands, k·p interpolation between the k-points): 43 s on 4 vCPUs (AMD EPYC)."]}}